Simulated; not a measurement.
{"what": "Modifying a surface, as before an etch: added HF, on a rearranged form of bare monoclinic ZrO₂(001)", "coverage": "1 HF molecule in the cell, which is 0.9 per nm², or 1/4 for each (1×1) cell of the unreconstructed face", "series": "The coverage changes, through 1, 3, 6, 9, 12 and 18 in the cell.", "method": "Plane-wave PAW DFT in our DFT code, with a smooth cutoff centred on 570 eV, a Γ-centred 2×2 mesh, a dipole correction, and Gaussian smearing of 0.02 eV, extrapolated to zero. Slabs and gases were relaxed in r²SCAN+rVV10. RPBE, rev-vdW-DF2 and HSE06 are single points on the r²SCAN+rVV10 structures and lattice, and of those only rev-vdW-DF2 has dispersion. The cell keeps the untreated lattice, so a modified layer can be strained. Energies have no zero-point, thermal or spin–orbit terms, and none is a barrier. Each slab's energy had a search for lower electronic states, spin-polarised ones included (a lighter one in HSE06). Each gas is the lowest of a few shapes, in each functional's own lowest spin, which needn't be the measured ground state.", "starting_surface": "Zr₃₂O₆₄, over 107.3 Å². The slab was cut from the bulk crystal, with 4 trilayers, of which the lowest is held. Its back is bare and relaxed. All that, and any count in its name, describes the surface as it was first made. A further search with nothing added, on learned potentials and then in DFT, found a rearranged form, which is the start here. Its energy against the first, in eV a cell, is -0.31 in r²SCAN+rVV10, -0.10 in RPBE and -0.19 in rev-vdW-DF2. Back bonds broken: 2 Zr–O. New ones: 2 Zr–O. A real surface needn't have this form.", "search": "Basin hopping with short anneals, on the learned potentials PET-MAD-XS and PET-MAD-S (1.6), which have no spin, tried 4,626 structures, with the added atoms on the surface, in its bonds and beneath it. The lowest from a search that began on the surface as it was first made was a start and a candidate too. The lowest structures on like materials and with other added elements were also tried here, first on a learned potential. The surface's own atoms could move, but none was added or lost. A structure didn't count if a molecule had come off (but for a hydride that hydrogen bonds hold), if two like added atoms had bonded, if one lay among the held atoms, or if it stood over 6 Å above the starting top. DFT calculated 18 of them and relaxed 18, with PET-MAD-S choosing the optimiser's steps. The lowest in this cell needn't be the real surface's form, nor one that it can reach.", "known_errors": "This surface's values haven't been checked against measurements. On elemental metals, r²SCAN+rVV10 overbound 14 measured adatoms by a mean 12% of their bonds (0.41 eV), and RPBE erred by 5%. Against nine measured enthalpies of reactions among main-group gases, the bare electronic energies were off by a mean 2% (0.16 eV) in r²SCAN+rVV10, 8% in RPBE, 5% in rev-vdW-DF2 and 2% in HSE06. Against four of tungsten's fluorides, which also lack spin–orbit coupling, r²SCAN+rVV10 overbound by a mean 7% (0.9 eV). Removal energies haven't been checked against measurements, and aren't etch rates. They can jump by several eV between coverages, with how well the hole heals. Of about 1,600 whose remaining atoms another calculation also reached, a fifth were over 10% lower with the rest in its lowest known form. RPBE's removal energies can be far below the others'. In one test each on Si, TiN and HfO₂, relaxing the slabs in RPBE at its own volume raised them by 1, 5 and 19% (up to 0.65 eV), which closed under a fifth of that difference. A second search, twice as hard and from another seed, ended over 0.05 eV a cell above or below the first in 3 of 78 plain overlayers, and in 33 of 76 rebuilt layers. Those 33 differed by a median 3% of the mean reaction energy (0.04 eV), and four by over 10%. On the same structures and one k-point, VASP differed from our DFT code by a mean 0.7% in both 173 reaction energies (0.01 eV) and 100 removal energies (0.03 eV).", "lowest_structure_in_r²SCAN+rVV10": "The added atoms lie on the surface, and break none of its back bonds. Still whole: 0 of the 1 HF.", "reaction_energies_eV (negative is downhill)": [{"reaction": "HF(g) → HF(surface, split or whole)", "mean_from_the_starting_surface": {"r²SCAN+rVV10": -2.75, "RPBE": -2.01, "rev-vdW-DF2": -2.49, "HSE06": -2.37}, "methods_on_its_sign": "they agree"}], "the_modified_layer": {"about": "All in r²SCAN+rVV10, as means over each group. For the surface's own atoms, two numbers are the values before and after the modification. Bonds are judged by distance. A back bond joins two of the starting surface's atoms, other than H and terminal groups, and counts as broken once it's 25% longer or another atom has gone into it. ICOHP (more negative for a stronger covalent bond, and not a bond energy) and the bond order ICOBI come from our DFT code's own, still provisional projection, and compare only between bonds of the same elements. Bader's charges are left out where their basins are in doubt. Löwdin's depend on the projection, and show only trends.", "added_atoms": [{"atoms": "1 F, bonded to 2 Zr", "height_over_those_Å": 0.64, "Bader_charge_e": -0.81, "Löwdin_charge_e": -0.55, "F–Zr": {"length_Å": 2.271, "range_Å": [2.2, 2.34], "ICOHP_eV": -2.93, "ICOBI": 0.34}}, {"atoms": "1 H, bonded to 1 O", "height_over_those_Å": 0.88, "Bader_charge_e": 0.6, "Löwdin_charge_e": 0.43, "H–O": {"length_Å": 0.961, "ICOHP_eV": -9.32, "ICOBI": 0.79}}], "lowest_and_highest_added_atom_over_the_starting_top_Å": [-0.44, 1.09], "mean_distance_to_the_nearest_like_added_atom_Å": {"F": 10.26, "H": 10.26}, "the_surface's_atoms": [{"atoms": "1 O, bonded to 1 H of the added atoms", "rise_Å": 0.37, "Bader_charge_e": [-1.27, -1.29], "change_of_Löwdin_charge_e": -0.04, "back_bonds_an_atom": {"before": 2.0, "kept": 2.0}, "kept_back_bonds": {"to": "Zr", "length_Å": [1.993, 2.177], "ICOHP_eV": [-6.33, -3.92], "ICOBI": [0.91, 0.493]}}, {"atoms": "2 Zr, bonded to 1 F of the added atoms", "rise_Å": 0.04, "Bader_charge_e": [2.62, 2.69], "change_of_Löwdin_charge_e": 0.07, "back_bonds_an_atom": {"before": 5.5, "kept": 5.5}, "kept_back_bonds": {"to": "O", "length_Å": [2.099, 2.138], "ICOHP_eV": [-4.78, -4.34], "ICOBI": [0.656, 0.588]}}], "broken_back_bonds_in_the_cell": 0}, "levels_eV": {"about": "The edges are the highest filled and lowest empty levels on the mesh, from the vacuum over the top face. The whole slab's are often states of its untreated back, so the upper half's take only levels with a third or more of their weight above about the starting slab's middle, and can jump by 1 eV or more as a level crosses that share. They are a thin slab's, which may be surface states, and aren't the bulk's ionisation energy or electron affinity.", "edges": {"r²SCAN+rVV10": {"before": {"whole_slab": [-7.68, -3.7], "upper_half": [-8.02, -3.51]}, "after": {"whole_slab": [-7.28, -3.29], "upper_half": [-7.52, -3.06]}}, "HSE06": {"before": {"whole_slab": [-8.43, -3.37], "upper_half": [-8.76, -3.16]}, "after": {"whole_slab": [-8.02, -2.95], "upper_half": [-8.25, -2.69]}}}, "rise_of_the_vacuum_level_over_the_held_atoms'_potential": {"r²SCAN+rVV10": -0.4, "RPBE": -0.38, "rev-vdW-DF2": -0.39, "HSE06": -0.41}}, "other_structures": {"others_that_r²SCAN+rVV10_relaxed_to_within_0.01_to_0.2_eV_a_cell": 5, "some_with_other_sites_or_bonds (which needn't be the next lowest)": [{"r²SCAN+rVV10_energy_above_this_one_eV_a_cell": 0.01, "added_atoms": "1 F bonded to 1 Zr; 1 H bonded to 1 O. Broken bonds of the surface's own: 0."}, {"r²SCAN+rVV10_energy_above_this_one_eV_a_cell": 0.02, "added_atoms": "1 F bonded to 2 Zr; 1 H bonded to 1 O. Broken bonds of the surface's own: 1. New ones: 1."}]}, "structure": {"about": "Relaxed in r²SCAN+rVV10, in Cartesian Å, and without its 56 deepest atoms.", "cell": [[10.255, 0.0, 0.0], [0.0, 10.464, 0.0], [0.0, 0.0, 29.0]], "added": ["H 7.66 4.23 13.17", "F 5.36 4.19 11.64"], "others": ["O 8.03 4.09 12.29", "O 7.72 6.97 12.04", "O 2.73 7.02 12.02", "O 7.87 1.29 11.96", "O 2.91 1.25 11.94", "O 2.19 4.23 11.90", "O 5.51 9.43 11.85", "O 0.36 9.44 11.80", "Zr 3.63 5.46 11.16", "Zr 8.76 5.68 11.08", "Zr 9.23 0.22 11.03", "Zr 4.18 0.16 10.97", "Zr 1.53 8.12 10.90", "Zr 6.57 8.13 10.86", "Zr 7.02 2.74 10.84", "Zr 2.01 2.65 10.77", "O 0.20 1.69 10.45", "O 0.05 6.77 10.44", "O 5.14 6.80 10.38", "O 5.39 1.61 10.33", "O 8.23 9.23 9.92", "O 3.11 9.17 9.90", "O 8.42 4.01 9.81", "O 3.39 3.91 9.66", "O 2.75 6.47 9.43", "O 7.89 6.56 9.40", "O 8.08 1.36 9.37", "O 3.00 1.27 9.31", "O 0.90 3.69 9.08", "O 5.80 9.01 9.04", "O 0.73 8.94 9.02", "O 6.08 3.63 8.99", "Zr 4.33 7.58 8.54", "Zr 9.61 2.49 8.51", "Zr 9.50 7.63 8.50", "Zr 4.49 2.47 8.43", "Zr 7.22 10.25 8.16", "Zr 2.10 10.22 8.14", "Zr 2.12 4.96 8.11", "Zr 7.23 4.99 8.10"]}, "beyond_DFT": {"method": "The RPA is exact exchange and the random-phase approximation's correlation on PBEsol's orbitals, in our DFT code, as single points without spin on the r²SCAN+rVV10 structures, and rSE adds renormalised single excitations. The slabs have one shifted k-point, or 2×2 where that needed a large correction, and 10 Å or more of vacuum, and the response a cutoff of 200 eV, with our DFT code's own corrections for the mesh and that cutoff. A 2×2 mesh moved three such energies by at most 2%, and six with large corrections by 1 to 22% (about 0.02 eV at most). 400 eV moved three on Si(100) by about 1%. These values haven't been checked against measurements.", "k_mesh": "1×1", "reaction": "HF(g) → HF(surface, split or whole)", "mean_from_the_starting_surface_eV": {"RPA": -2.45, "RPA+rSE": -2.69}, "doubts": ["rSE may overbind on a metal with an empty d shell: against 13 measured adsorptions on TiO₂ it did so by a mean 29% (0.23 eV), where the plain RPA erred by 8%."]}, "run_times": ["r²SCAN+rVV10 relaxation of the starting surface in our DFT code, with other functionals' single points, 2 runs (96 atoms): 742 to 1,550 s each on 16 vCPUs (Intel Xeon).", "r²SCAN+rVV10 relaxations of a gas in our DFT code, with other functionals' single points (2 atoms): 1,851 s on 8 vCPUs (AMD EPYC).", "relaxations with the treatment undone, on the learned potential PET-MAD-S (1.6): 43 s on 16 vCPUs (AMD EPYC).", "HSE06 single points in our DFT code, from r²SCAN+rVV10's states (96 atoms): 938 s on 32 vCPUs (Intel Xeon).", "basin hopping on the learned potentials PET-MAD-XS and PET-MAD-S (1.6), 3 runs (98 atoms): 1,025 to 1,804 s each on 16 vCPUs (AMD EPYC, Intel Xeon).", "r²SCAN+rVV10 relaxations of a coverage's candidates in our DFT code, with other functionals' single points (98 atoms): 2,984 s on 16 vCPUs (Intel Xeon).", "relaxations with a learned potential, and not DFT, 3 runs (98 atoms): 1 to 3 s each on one shared H100.", "a look for atoms to remove, on the learned potential PET-MAD-S (1.6): 2 s on 16 vCPUs (Intel Xeon).", "HSE06 single points in our DFT code, from r²SCAN+rVV10's states (98 atoms): 41 s on one H100.", "the RPA on PBEsol's orbitals, in our DFT code, 2 runs (96 to 98 atoms): 41 to 44 s each on one H100.", "the RPA on PBEsol's orbitals, in our DFT code (2 atoms): 10 s on one H200."]}